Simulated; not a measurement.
{"series": "Permittivity and gap: perovskite CaTiO₃ with 1 Y for Ti in 8 formula units, made neutral, in the lowest arrangement found, stress-free", "what_changes": "what makes it neutral", "about": "These values are gathered from the members' own records, and the series may have further members that aren't given here. A pair of members is compared in the methods that have both. The methods disagree on it if two put it in opposite orders, each by more than any stated margin, and it's otherwise too close to tell if one is within that margin. Signs are counted likewise. A percentage is null where the mean size is within the margin. Agreement between methods doesn't show that they're right.", "quantities": [{"quantity": "1000 over the mean static permittivity", "methods_and_checks": ["DFT in VASP at 0 K, in small ordered cells, from structures that the learned potential PET-MAD proposed. Each functional has its own relaxations. A ferroelectric cell's permittivity is that of one frozen domain. So a dopant or strain that makes it more polar can lower it here, and yet raise it at room temperature, by bringing the Curie point nearer. No such permittivity has a check against measurements. Of the checks against measurements that bear on such cells, r²SCAN+rVV10 passed 2 and missed 3, as the members' records say. It missed the check of changes with doping and alloying. A doped cell is one arrangement in one shape of cell, either of which can decide the sign of a change. Undoped CaTiO₃'s permittivity in r²SCAN+rVV10 is about 290 to 590 along its axes, against a measured 170 at room temperature (quoted by Železný and others)."], "members": [{"member": "1 F for O", "note": "By formal charges, its ions' shifts give a polarisation in µC/cm² of 9.4 in r²SCAN+rVV10, 9.6 in PBEsol and 7.5 in the LDA. Its own record lists a doubt.", "r²SCAN+rVV10": 13.5, "PBEsol": 12.4, "LDA": 14.2}, {"member": "1 Nb for Ti", "note": "As the cell repeats, its added Nb and Y atoms form endless rows of sites under 4 Å apart. By formal charges, its ions' shifts give a polarisation in µC/cm² of 6 in r²SCAN+rVV10, 6.4 in PBEsol and 4.5 in the LDA. Its own record lists a doubt.", "r²SCAN+rVV10": 7.1, "PBEsol": 7.4, "LDA": 7.0}, {"member": "1 Ta for Ti", "note": "As the cell repeats, its added Ta and Y atoms form endless rows of sites under 4 Å apart. By formal charges, its ions' shifts give a polarisation in µC/cm² of 5.7 in r²SCAN+rVV10, 6.3 in PBEsol and 4.8 in the LDA. Its own record lists a doubt.", "r²SCAN+rVV10": 6.8, "PBEsol": 7.7, "LDA": 9.5}, {"member": "1 interstitial H", "note": "By formal charges, its ions' shifts give a polarisation in µC/cm² of 12.5 in r²SCAN+rVV10, 12.9 in PBEsol and 10.3 in the LDA. Its own record lists a doubt.", "r²SCAN+rVV10": 13.4, "PBEsol": 14.1, "LDA": 9.5}], "agreement": {"margin": 0.4, "all methods": {"on_each_member's_sign": {"agree": 4, "disagree": 0}, "on_each_pair's_order": {"agree": 3, "disagree": 1, "too_close_to_tell": 2}}, "PBEsol against r²SCAN+rVV10": {"on_each_member's_sign": {"agree": 4, "disagree": 0}, "on_each_pair's_order": {"agree": 4, "disagree": 0, "too_close_to_tell": 2}, "mean_difference": 0.2, "mean_absolute_difference_as_percent_of_the_mean_size": 7.4, "mean_absolute_difference_in_changes_between_members_as_percent_of_their_mean_size": 24.2}, "LDA against r²SCAN+rVV10": {"on_each_member's_sign": {"agree": 4, "disagree": 0}, "on_each_pair's_order": {"agree": 3, "disagree": 0, "too_close_to_tell": 3}, "mean_difference": -0.15, "mean_absolute_difference_as_percent_of_the_mean_size": 18.1, "mean_absolute_difference_in_changes_between_members_as_percent_of_their_mean_size": 78.0}}}, {"quantity": "the permittivity between fields of ±1 MV/cm along the most polarisable axis", "methods_and_checks": ["DFT in VASP at 0 K, in small ordered cells, from structures that the learned potential PET-MAD proposed. Each functional has its own relaxations. Of the checks against measurements that bear on such cells, r²SCAN+rVV10 passed none and missed 1, as the members' records say. A doped cell is one arrangement in one shape of cell, either of which can decide the sign of a change."], "members": [{"member": "1 F for O", "note": "The field switches it in PBEsol. Its own record lists a doubt.", "r²SCAN+rVV10": 106.0, "PBEsol": 156.0, "LDA": 126.0}, {"member": "1 Nb for Ti", "note": "As the cell repeats, its added Nb and Y atoms form endless rows of sites under 4 Å apart. The field switches it in r²SCAN+rVV10 and PBEsol. Its own record lists a doubt.", "r²SCAN+rVV10": 163.0, "PBEsol": 167.0, "LDA": 128.0}, {"member": "1 Ta for Ti", "note": "As the cell repeats, its added Ta and Y atoms form endless rows of sites under 4 Å apart. Its own record lists a doubt.", "r²SCAN+rVV10": 142.0, "PBEsol": 145.0, "LDA": 115.0}, {"member": "1 interstitial H", "note": "The field switches it in every functional. Its own record lists a doubt.", "r²SCAN+rVV10": 134.0, "PBEsol": 144.0, "LDA": 126.0}], "agreement": {"margin": 3.8, "all methods": {"on_each_member's_sign": {"agree": 4, "disagree": 0}, "on_each_pair's_order": {"agree": 1, "disagree": 3, "too_close_to_tell": 2}}, "PBEsol against r²SCAN+rVV10": {"on_each_member's_sign": {"agree": 4, "disagree": 0}, "on_each_pair's_order": {"agree": 3, "disagree": 2, "too_close_to_tell": 1}, "mean_difference": 16.8, "mean_absolute_difference_as_percent_of_the_mean_size": 12.3, "mean_absolute_difference_in_changes_between_members_as_percent_of_their_mean_size": 82.1}, "LDA against r²SCAN+rVV10": {"on_each_member's_sign": {"agree": 4, "disagree": 0}, "on_each_pair's_order": {"agree": 1, "disagree": 2, "too_close_to_tell": 3}, "mean_difference": -12.5, "mean_absolute_difference_as_percent_of_the_mean_size": 16.5, "mean_absolute_difference_in_changes_between_members_as_percent_of_their_mean_size": 102.8}}}, {"quantity": "the gap, in eV", "methods_and_checks": ["DFT in VASP at 0 K, in small ordered cells, from structures that the learned potential PET-MAD proposed. Each functional has its own relaxations, but for the hybrids and any G₀W₀, which are on the r²SCAN+rVV10 structures. Of the checks against measurements that bear on such cells, HSE06 passed 1 and missed none, as the members' records say. A doped cell is one arrangement in one shape of cell, either of which can decide the sign of a change."], "members": [{"member": "1 F for O", "note": "Its own record lists a doubt.", "r²SCAN+rVV10": 2.93, "PBEsol": 2.56, "LDA": 2.47, "HSE06": 4.11, "dielectric-dependent hybrid": 4.23}, {"member": "1 Nb for Ti", "note": "As the cell repeats, its added Nb and Y atoms form endless rows of sites under 4 Å apart. Its own record lists a doubt.", "r²SCAN+rVV10": 2.77, "PBEsol": 2.38, "LDA": 2.28, "HSE06": 3.92, "dielectric-dependent hybrid": 4.01}, {"member": "1 Ta for Ti", "note": "As the cell repeats, its added Ta and Y atoms form endless rows of sites under 4 Å apart. Its own record lists a doubt.", "r²SCAN+rVV10": 2.83, "PBEsol": 2.45, "LDA": 2.37, "HSE06": 4.0, "dielectric-dependent hybrid": 4.11}, {"member": "1 interstitial H", "note": "Its own record lists a doubt.", "r²SCAN+rVV10": 2.95, "PBEsol": 2.59, "LDA": 2.42, "HSE06": 4.14, "dielectric-dependent hybrid": 4.28}], "agreement": {"margin": 0.02, "all methods": {"on_each_member's_sign": {"agree": 4, "disagree": 0}, "on_each_pair's_order": {"agree": 5, "disagree": 1}}, "PBEsol against r²SCAN+rVV10": {"on_each_member's_sign": {"agree": 4, "disagree": 0}, "on_each_pair's_order": {"agree": 5, "disagree": 0, "too_close_to_tell": 1}, "mean_difference": -0.375, "mean_absolute_difference_as_percent_of_the_mean_size": 13.1, "mean_absolute_difference_in_changes_between_members_as_percent_of_their_mean_size": 15.6}, "LDA against r²SCAN+rVV10": {"on_each_member's_sign": {"agree": 4, "disagree": 0}, "on_each_pair's_order": {"agree": 5, "disagree": 0, "too_close_to_tell": 1}, "mean_difference": -0.485, "mean_absolute_difference_as_percent_of_the_mean_size": 16.9, "mean_absolute_difference_in_changes_between_members_as_percent_of_their_mean_size": 37.5}, "HSE06 against r²SCAN+rVV10": {"on_each_member's_sign": {"agree": 4, "disagree": 0}, "on_each_pair's_order": {"agree": 5, "disagree": 0, "too_close_to_tell": 1}, "mean_difference": 1.17, "mean_absolute_difference_as_percent_of_the_mean_size": 40.9, "mean_absolute_difference_in_changes_between_members_as_percent_of_their_mean_size": 20.3}, "dielectric-dependent hybrid against r²SCAN+rVV10": {"on_each_member's_sign": {"agree": 4, "disagree": 0}, "on_each_pair's_order": {"agree": 5, "disagree": 0, "too_close_to_tell": 1}, "mean_difference": 1.29, "mean_absolute_difference_as_percent_of_the_mean_size": 44.9, "mean_absolute_difference_in_changes_between_members_as_percent_of_their_mean_size": 45.3}}}]}